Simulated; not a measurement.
{"material": "amorphous Ti₈₅Pb₈Nb₇ oxide", "nominal_atomic_percent": {"Nb": 2.37, "O": 66.16, "Pb": 2.71, "Ti": 28.76}, "how_its_cells_were_made": "The learned potential PET-MAD-S 1.6 cooled 6 melts of about 100 atoms (starting temperature 3000 to 3400 K) at 65 to 74 K/ps, with its pressure corrected to DFT's, to 45% of their starting temperature, and then to 300 K in a few ps. VASP, in r²SCAN+rVV10 without spin, then relaxed each glass's atoms and volume at 0 K. Springs kept the hot anions from pairing. So fast a quench leaves more disorder than a real glass has, and the composition may really crystallise or unmix.", "cell": "Number 3 of 6. One cell's values scatter about the glass's.", "atoms_in_the_cell": {"Nb": 2, "O": 66, "Pb": 3, "Ti": 29}, "structure": {"method": "A learned potential's quench, last relaxed in r²SCAN+rVV10 by our DFT code.", "cubic_cell_side_angstrom": 10.631, "positions_angstrom": {"Nb": [[10.53, 10.31, 4.11], [10.02, 6.88, 7.37]], "O": [[3.13, 8.25, 1.56], [5.0, 8.0, 5.98], [3.59, 7.0, 8.29], [6.81, 0.42, 3.45], [0.93, 8.87, 3.36], [0.9, 5.76, 7.52], [2.82, 8.97, 6.57], [9.3, 3.35, 9.6], [6.17, 9.56, 10.45], [8.4, 2.78, 2.49], [4.03, 1.71, 9.38], [10.21, 6.94, 5.44], [9.14, 9.03, 10.22], [0.78, 9.19, 0.68], [1.49, 0.79, 3.15], [5.43, 1.16, 1.01], [7.72, 1.42, 6.16], [3.64, 2.32, 3.43], [7.3, 7.15, 0.06], [5.15, 7.92, 3.49], [2.95, 6.93, 4.15], [4.64, 4.91, 4.03], [1.82, 4.27, 4.01], [6.22, 5.78, 2.2], [0.5, 4.55, 0.69], [7.85, 8.3, 2.83], [8.63, 8.37, 7.65], [9.69, 6.35, 9.29], [0.56, 8.4, 8.29], [6.54, 2.16, 9.38], [7.54, 4.01, 4.82], [7.3, 6.81, 5.02], [8.69, 5.67, 3.12], [8.1, 0.8, 0.54], [7.98, 4.87, 0.83], [9.43, 9.61, 5.39], [4.97, 10.58, 7.86], [1.73, 6.7, 10.28], [4.88, 2.92, 7.33], [3.4, 9.91, 3.71], [5.99, 2.96, 2.62], [9.95, 1.57, 4.5], [3.38, 4.94, 6.38], [2.71, 0.33, 0.81], [3.03, 5.43, 1.8], [6.06, 7.91, 8.28], [0.26, 1.01, 10.32], [4.58, 0.72, 5.55], [9.93, 2.83, 7.06], [9.88, 6.92, 1.09], [9.69, 10.59, 2.39], [6.22, 4.93, 9.06], [3.62, 9.17, 9.46], [7.39, 10.44, 8.52], [1.3, 0.01, 5.55], [3.27, 4.52, 9.32], [1.33, 2.85, 9.03], [4.74, 6.65, 0.19], [6.92, 9.63, 5.72], [8.63, 5.62, 6.94], [5.1, 3.86, 0.44], [2.65, 2.88, 0.79], [2.71, 2.24, 5.88], [10.02, 4.21, 4.8], [10.1, 0.25, 7.73], [2.18, 0.54, 8.18]], "Pb": [[0.29, 2.87, 2.74], [0.9, 6.45, 3.21], [6.0, 5.88, 6.79]], "Ti": [[8.92, 5.62, 5.05], [3.34, 7.7, 10.41], [1.2, 9.97, 7.31], [10.36, 2.17, 8.7], [5.8, 0.47, 9.56], [2.85, 0.95, 4.44], [3.25, 3.86, 4.84], [7.16, 1.45, 1.97], [0.1, 7.87, 10.27], [6.16, 5.55, 0.16], [5.24, 3.34, 9.16], [4.44, 2.52, 1.63], [9.06, 2.75, 5.53], [9.52, 4.89, 10.45], [7.34, 4.22, 2.99], [4.4, 6.24, 2.88], [7.32, 8.62, 9.41], [8.5, 10.12, 7.08], [4.38, 8.69, 7.77], [9.69, 10.52, 0.57], [2.23, 1.47, 10.1], [6.75, 8.3, 4.31], [3.61, 8.41, 4.87], [2.3, 4.72, 0.32], [6.4, 0.63, 5.21], [8.17, 6.89, 1.75], [2.65, 5.52, 7.89], [3.86, 1.46, 7.27], [2.18, 9.7, 2.05]]}}, "density": {"method": "The volume that VASP's r²SCAN+rVV10 gave after the learned potential's quench.", "known_error": "It was 4% from the measured density (root mean square) in 45 oxide glasses and dense films.", "g_per_cm3": 4.49}, "thermal_conductivity": {"method": "Calculated by the harmonic theory of Allen and Feldman, in r²SCAN+rVV10 without spin, by our plane-wave PAW DFT code. That relaxed the cell's atoms again at its volume, to 0.003 eV/Å, and found its force constants by perturbation theory, at 500 eV and Γ. They were interpolated to 4×4×4 wavevectors, with the long-ranged forces of the Born charges. A mode's diffusivity sums its couplings to the others by the heat flux, and we gave that sum's delta function a Gaussian's standard deviation of 1.2 meV, which is four spacings of the lower half of the modes. The modes have Bose–Einstein statistics, and the structure is frozen at every temperature. Anharmonicity, the long free paths of sound waves, any electrons' heat and a film's interfaces are left out.", "known_error": "It usually reads low, and it failed its check on films. For about 55 bulk oxide glasses at room temperature, it gave a median 0.8 of the measured value, and 0.65 to 1.1 for eight in ten. About a quarter of those were measured as diffusivities, which we multiplied by our own heat capacities. For 19 oxide and nitride films the median was 0.8 too, but that range was 0.5 to 1.6, and it predicted the changes between one laboratory's films no better than assuming none. In–Zn and In–Ga–Zn oxides read 0.45 to 0.75, and no oxide of Hf or Zr could be checked. Other temperatures are nearly unchecked, and the cold values can be much lower still, as Si₃N₄'s was at 100 K.", "cautions": ["Some of these results are doubtful; see the notes after them."], "at_300_k_w_per_m_k": 1.07, "along_x_y_and_z_at_300_k_w_per_m_k": [0.992, 1.04, 1.18], "by_temperature_w_per_m_k": {"100 K": 0.498, "150 K": 0.72, "200 K": 0.878, "250 K": 0.989, "300 K": 1.07, "400 K": 1.17, "500 K": 1.23, "600 K": 1.26}, "notes_on_the_results": {"cautions": ["In this cell, some interpolated modes away from Γ are imaginary, and are left out."]}}, "dielectric_response": {"method": "Perturbation theory in r²SCAN+rVV10 by our DFT code, on a shifted 2×2×2 mesh, with the ions' part from the harmonic modes at Γ. One soft mode can dominate that part in a cell.", "known_error": "These weren't themselves checked against measurements. In 356 oxide cells both constants were a median 2% above those of a method in VASP, whose static constant erred by about 25% against measured oxides. That one was 1.6 to 1.8 times too high for five of nine films with much La or Zr, and only 0.4 to 0.6 of the four highest measured constants, those of Nb₂O₅, SrTa₂O₆, LaLuO₃ and a bismuth borate.", "electronic_dielectric_constant": 5.46, "static_dielectric_constant": 33.4, "mean_born_charges_e": {"Nb": 6.85, "O": -2.67, "Pb": 3.63, "Ti": 5.23}}, "run_times": ["r²SCAN+rVV10 relaxation, perturbation theory with a field and Allen–Feldman sums in our DFT code (100 atoms): 623 s on 16 vCPUs (AMD EPYC)."]}